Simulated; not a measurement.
{"series": "C in place of Al at the dislocations of AlSb", "what_changes": "the dislocation", "about": "These values are gathered from the members' own records, and the series may have further members that aren't given here. A pair of members is compared in the methods that have both. The methods disagree on it if two put it in opposite orders, each by more than any stated margin, and it's otherwise too close to tell if one is within that margin. Signs are counted likewise. A percentage is null where the mean size is within the margin. Agreement between methods doesn't show that they're right.", "quantities": [{"quantity": "the binding energy at the best place found, with the Fermi level at mid-gap unless a note says otherwise, in eV (positive for attraction)", "methods_and_checks": ["Plane-wave PAW DFT, on periodic arrays of dislocations 1 to 4 nm apart. r²SCAN relaxed the structures, and the other methods are single points. This kind of calculation missed its small check against measurements. In Si, r²SCAN binds neutral O 44% and neutral B 90% more strongly than measured, and neutral Au 53% more weakly, though measurements average over sites. A weaker check of sites, mostly against images of nitride alloys, passed with 9 of 10: in eight cases in GaN, AlN and diamond (four from one experiment) r²SCAN puts the solute on the observed side of the core, as its size alone would, and in GaN it picks the dislocation that gathers more Al, but not the one that gathers more Mg. Binding energies in other hosts, and the charge levels, are unchecked."], "members": [{"member": "30° Shockley partial (Al core)", "note": "Its charge is +1 at the core and 0 in the perfect crystal. The guest has left its site and is bonded to Al, as when it changes places with a neighbour, both at the core and in the perfect crystal. Its record lists doubts.", "r²SCAN": 1.23, "HSE06": 1.38, "dielectric-dependent r²SCAN hybrid": 1.32}, {"member": "30° Shockley partial (Sb core)", "note": "Its charge is −1 at the core and 0 in the perfect crystal. The guest has left its site and is bonded to Al, as when it changes places with a neighbour, both at the core and in the perfect crystal. Its record lists doubts.", "r²SCAN": 1.1, "HSE06": 1.11, "dielectric-dependent r²SCAN hybrid": 1.11}, {"member": "90° Shockley partial (Al core; double period)", "note": "Its charge is +1 at the core and 0 in the perfect crystal. The guest has left its site and is bonded to Al, as when it changes places with a neighbour, both at the core and in the perfect crystal. Its record lists doubts.", "r²SCAN": 1.54, "HSE06": 1.68, "dielectric-dependent r²SCAN hybrid": 1.64}, {"member": "90° Shockley partial (Sb core; double period)", "note": "Its charge is −1 at the core and 0 in the perfect crystal. Its Fermi level is 40% of the way up the gap. The guest has left its site and is bonded to Al, as when it changes places with a neighbour, both at the core and in the perfect crystal. Its record lists doubts.", "r²SCAN": 1.65, "HSE06": 1.66, "dielectric-dependent r²SCAN hybrid": 1.65}], "agreement": {"margin": 0.03, "all methods": {"on_each_member's_sign": {"agree": 4, "disagree": 0}, "on_each_pair's_order": {"agree": 5, "disagree": 0, "too_close_to_tell": 1}}, "HSE06 against r²SCAN": {"on_each_member's_sign": {"agree": 4, "disagree": 0}, "on_each_pair's_order": {"agree": 5, "disagree": 0, "too_close_to_tell": 1}, "mean_difference": 0.0775, "mean_absolute_difference_as_percent_of_the_mean_size": 5.6, "mean_absolute_difference_in_changes_between_members_as_percent_of_their_mean_size": 28.1}, "dielectric-dependent r²SCAN hybrid against r²SCAN": {"on_each_member's_sign": {"agree": 4, "disagree": 0}, "on_each_pair's_order": {"agree": 5, "disagree": 0, "too_close_to_tell": 1}, "mean_difference": 0.05, "mean_absolute_difference_as_percent_of_the_mean_size": 3.6, "mean_absolute_difference_in_changes_between_members_as_percent_of_their_mean_size": 19.4}}}]}